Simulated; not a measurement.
{"formula": "C16H16N2O10Zn", "space_group": "P1", "property": "effective masses", "method": {"name": "r²SCAN+rVV10 without spin–orbit coupling or phonons, as the bare bands' conductivity masses, averaged over each edge's carriers at 300 K", "program": "The DFT code and BoltzTraP2 26.3.1"}, "notes": ["A carrier's mass is the harmonic mean over directions.", "The distance to the next band is the least at one k-point, among the states within 0.1 eV of the edge.", "A density-of-states mass gives the effective density of states at 300 K, and can lie under the conductivity mass where a band isn't parabolic.", "Values are capped at 50 mₑ. A heavier mass is only rough, and the interpolation's noise can make it far too light.", "Coordinates of k are in the reciprocal axes of the conventional cell.", "The remaining notes are on the crystal's structure and ground state.", "The gap in r²SCAN+rVV10 is typically 20 to 30% too narrow, by our tests."], "caution": "Some of these results are doubtful; see the notes after them.", "values": {"electron_mass_mₑ": 3.2, "electron_masses_by_direction_mₑ": {"at 8° from [1−11]": 2.4, "at 19° from the normal to the bc plane": 3.4, "at 3° from [011]": 4.8}, "electron_mass_within_layers_mₑ": 3.1, "electron_density_of_states_mass_mₑ": 2.9, "effective_density_of_conduction_states_at_300_K_per_cm3": 1.2e+20, "conduction_bottom_at": "zone-boundary point k = (0.5, 0, 0)", "distance_to_the_next_conduction_band_eV": 0.34, "hole_mass_mₑ": 19, "hole_masses_by_direction_mₑ": {"at 6° from b": 9.0, "at 11° from the normal to the ab plane": 25, "at 3° from the normal to the bc plane": "over 50"}, "hole_mass_within_layers_mₑ": 16, "hole_density_of_states_mass_mₑ": 13, "effective_density_of_valence_states_at_300_K_per_cm3": 1.2e+21, "valence_top_at": "near k = (0.31, 0.02, 0.05)", "distance_to_the_next_valence_band_eV": 0.01}, "structure": {"cell": {"a": 6.741, "b": 7.72, "c": 8.328, "alpha": 104.23, "beta": 93.31, "gamma": 101.32}, "sites": [["N", "1a", -0.0074, -0.0026, -0.0053], ["N", "1a", 0.3099, 0.2942, 0.6611], ["H", "1a", 0.1369, 0.3373, 0.4666], ["H", "1a", 0.2247, 0.216, 0.1193], ["H", "1a", 0.3117, 0.9014, 0.7619], ["H", "1a", 0.2865, 0.5647, 0.7504], ["H", "1a", 0.4383, 1.0113, 0.1988], ["H", "1a", 0.4726, 0.2395, 0.8538], ["H", "1a", 0.5165, 0.5106, 0.8227], ["H", "1a", 0.6167, 0.9165, 0.5047], ["H", "1a", 0.6778, 0.0407, 0.3855], ["H", "1a", 0.7496, 0.0439, 0.8569], ["H", "1a", 0.7708, 0.7724, 0.869], ["H", "1a", 0.7503, 0.2465, 0.6227], ["H", "1a", 0.8795, 0.4412, 0.6358], ["H", "1a", 0.9679, 0.2241, 0.9039], ["H", "1a", 0.9605, 0.5505, 0.9451], ["H", "1a", 0.976, 0.0059, 0.357], ["Zn", "1a", 0.6516, 0.5299, 0.2674], ["C", "1a", 0.0234, 0.7298, 0.4905], ["C", "1a", 0.0247, 0.6961, -0.0135], ["C", "1a", 0.0838, 0.052, 0.4673], ["C", "1a", 0.1305, 0.929, 0.5522], ["C", "1a", 0.173, 0.2349, 0.5245], ["C", "1a", 0.1762, 0.068, 0.0852], ["C", "1a", 0.2161, 0.7645, 0.0766], ["C", "1a", 0.2698, 0.9945, 0.6945], ["C", "1a", 0.2918, 0.9532, 0.1259], ["C", "1a", 0.3362, 0.6326, 0.1186], ["C", "1a", 0.3598, 0.1783, 0.7462], ["C", "1a", 0.4053, 0.4893, 0.7158], ["C", "1a", 0.5116, 0.5645, 0.5817], ["C", "1a", 0.7878, 0.2244, 0.1073], ["C", "1a", 0.8726, 0.1227, 0.9536], ["C", "1a", 0.9161, 0.8155, 0.9454], ["O", "1a", 0.047, 0.6253, 0.578], ["O", "1a", 0.2516, 0.4687, 0.0867], ["O", "1a", 0.5055, 0.4528, 0.4405], ["O", "1a", 0.5201, 0.7029, 0.183], ["O", "1a", 0.5927, 0.7302, 0.6241], ["O", "1a", 0.616, 0.0363, 0.4866], ["O", "1a", 0.6866, 0.338, 0.0755], ["O", "1a", 0.8201, 0.1941, 0.2439], ["O", "1a", 0.8188, 0.3617, 0.7025], ["O", "1a", 0.916, 0.6907, 0.3506]], "relaxed_in": "r²SCAN+rVV10", "starting_structure": "a measured one from the Crystallography Open Database"}, "ground_state": {"method": "r²SCAN+rVV10", "program": "dft", "energy_above_hull_meV_per_atom": 187, "magnetic_order": "none"}, "notes_on_the_results": {"notes": ["The valence band comes within 0.02 eV of its top at the zone-boundary point k = (0.5, 0, 0) too.", "Holes, whose edge lies at a point near k = (0.31, 0.02, 0.05): 9.00 mₑ at 6° from b, 24.8 at 11° from the normal to the ab plane and 100 at 3° from the normal to the bc plane, with a harmonic mean of 18.6. Within the layers the mass runs from 9.06 mₑ along b to 93 at 6° from the normal to the bc plane, with a harmonic mean of 16.5, or 15.3 with the heavier counted as 50. Their band comes within 0.02 eV of that edge at the zone-boundary point k = (0.5, 0, 0), where the gap counts as direct. Their density-of-states mass, with all bands and valleys, is 13.5 mₑ. At the edge's own wavevector, the next band lies 0.09 eV lower. Among the states within 0.1 eV of the edge, that vertical distance falls to about 0.01 eV.", "HSE06 puts the valence top at zone-boundary point k = (0.5, 0, −0.5), so the holes' masses may differ from these."], "on_the_method": {"known_error": "We have no test on bands as narrow as its electrons' and holes', whose masses depend strongly on the functional, and whose real carriers often hop as small polarons."}}, "run_times": {"this_property": ["r²SCAN+rVV10 single point with band energies, 5 runs (45 atoms, 30 k-points): from 10 s (bands at 1 k-point) to 60 s (bands at 320 k-points) on 16 vCPUs (AMD EPYC), summing to 3.5 min.", "BoltzTraP2, band interpolation and Boltzmann transport (45 atoms, 9 bands, 327 irreducible k-points): 4 s on 4 vCPUs (AMD EPYC).", "Together these used 57 vCPU-minutes."]}}